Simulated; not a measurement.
{"formula": "BaBi2O6", "space_group": "P-31m", "property": "point defect", "of": {"defect": "O vacancy"}, "method": {"name": "DD-RSH-CAM supercell at one k-point, with the atoms held where r²SCAN left them after a search in PBEsol, and corrected for its size", "program": "VASP 6.6.1, with our DFT code for the band gap and the permittivities, and pydefect 0.10.1 for the correction", "known_error": "Seven anion vacancies' levels were 0.2 eV from measured ones on average."}, "notes": ["Charges from +2 to −2 were calculated, in a supercell of 54 atoms whose images lie 9.7 Å apart. There, at one mean-value k-point, away from Γ, VASP relaxed eleven defect structures with PBEsol, and then, with r²SCAN, the best at each charge that the defect held. A relaxation stops, often at its first step in the second functional, once it is predicted to gain under 4 meV more in the first or 8 meV in the second, and that gain is counted. One that runs out of steps may have up to 50 meV left. The size correction (after Kumagai and Oba) uses a static permittivity of 8.3 to 13.0 by axis.", "The remaining notes are on the crystal's structure and ground state.", "The gap in r²SCAN is typically 20 to 30% too narrow, by our tests."], "caution": "Some of these results are doubtful; see the notes after them.", "values": {"host_band_gap_eV": 4.19, "stable_charges": [2, 1, 0, -1], "transition_levels": [{"charges": "+2/+1", "above_valence_band_eV": 2.79, "below_conduction_band_eV": 1.4}, {"charges": "+1/0", "above_valence_band_eV": 3.18, "below_conduction_band_eV": 1.01}, {"charges": "0/-1", "above_valence_band_eV": 3.39, "below_conduction_band_eV": 0.8}]}, "structure": {"cell": {"a": 5.606, "c": 5.779}, "sites": [["Ba", "1a", 0, 0, 0], ["Bi", "2d", "1/3", "2/3", 0.5], ["O", "6k", 0.3805, 0, 0.295]], "relaxed_in": "r²SCAN", "starting_structure": "a calculated one, made by putting other elements into a structure from the Materials Project or the Crystallography Open Database and relaxing it with the learned potential PET-OMat"}, "ground_state": {"method": "r²SCAN", "program": "our DFT code", "energy_above_hull_meV_per_atom": 0, "magnetic_order": "none"}, "notes_on_the_results": {"notes": ["VASP then ran DD-RSH-CAM on five of the defect's structures and on the perfect cell, with the atoms held. Those are the states that were stable in r²SCAN or might become so, and the hybrid hasn't tested any other charge. The valence-band top is the perfect cell's highest level, moved by r²SCAN's step from its k-point to the true top, and the gap of 4.2 eV is DD-RSH-CAM's by our DFT code. These values leave out spin–orbit coupling, which widens the ground state's gap by 0.03 eV. DD-RSH-CAM's share of exact exchange falls from 100% at short range to 25% at long range, which is the inverse of the crystal's electronic permittivity, and is half way between at 0.4 Å.", "As the Fermi level rises through the gap, the defect's charge goes from +2 to +1, then 0, then −1. (+2/+1) lies 2.79 eV above the valence-band top and 1.40 eV below the conduction-band bottom. (+1/0) lies 3.18 eV above the valence-band top and 1.01 eV below the conduction-band bottom. (0/−1) lies 3.39 eV above the valence-band top and 0.80 eV below the conduction-band bottom.", "Counting from the valence-band top, the study from r²SCAN's energies, in HSE06's gap of 2.8 eV, has (+2/+1) at 1.75 eV; (+1/0) at 2.11 eV; (0/−1) at 2.76 eV. That puts (+2/+1) 1.06 eV, (+1/0) 0.71 eV and (0/−1) 0.06 eV below HSE06's conduction-band bottom.", "At a charge of +2, its 2 nearest Bi (at first 2.11 Å away) move about 0.3 Å outwards. At a charge of +1, with one unpaired electron and 63% of the atoms' spin on three O, its 2 nearest Bi (at first 2.11 Å away) move about 0.2 Å outwards. At a charge of 0, its 2 nearest Bi (at first 2.11 Å away) move by under 0.05 Å on average. At a charge of −1, with one unpaired electron and 65% of the atoms' spin on two O, its 2 nearest Bi (at first 2.11 Å away) move by up to 0.1 Å outwards and 0.1 Å inwards.", "At a charge of −1, DD-RSH-CAM leaves a force of 1.1 eV/Å, net of any in the perfect cell, on an atom, so that state might gain up to some tenths of an eV by relaxing.", "The charge 0 is stable by only 0.10 eV, which is within this method's error, so it may not be stable at all. In our tests on nine oxides of Zn, Cd or main-group metals, DD-RSH-CAM's gap was always wider than the measured one, by 0.7 eV on average. So this gap may be too wide, and levels may lie nearer one edge or both than is given.", "The remaining notes are on the crystal's structure and ground state.", "Learned potentials relaxed some other structures of this formula and put them higher, and DFT didn't calculate them, so one may still be lower."]}, "run_times": {"this_property": ["Our DFT code, r²SCAN DFPT permittivity and Born charges with their ground state (9 atoms, 5×5×5 k-mesh, further k-points of its own for the field's response): 10 s on 16 vCPUs (AMD EPYC).", "Our DFT code, RPA@r²SCAN dielectric matrix at one q-point with its ground state (9 atoms, 3 k-points, 656 empty bands, 150 eV screening cutoff): 9 s on 16 vCPUs (AMD EPYC).", "Our DFT code, DD-RSH-CAM single point (9 atoms, 4×4×4 k-mesh): 13 s on 16 vCPUs (AMD EPYC).", "Our DFT code, DD-RSH-CAM's screened stand-in single point with band energies (9 atoms, 4×4×4 k-mesh, bands at 2 k-points): 24 s on 16 vCPUs (AMD EPYC).", "Our DFT code, HSE06 single point with band energies (9 atoms, 4×4×4 k-mesh, bands at 2 k-points): 25 s on 16 vCPUs (AMD EPYC).", "Our DFT code, r²SCAN single point with band energies (9 atoms, 5×5×5 k-mesh, bands at 4 k-points): 10 s on 4 vCPUs (AMD EPYC).", "Our DFT code, r²SCAN DFPT Γ-point phonons, permittivity and Born charges with their ground state (9 atoms, 5×5×5 k-mesh, further k-points of its own for the field's response): 27 s on 16 vCPUs (AMD EPYC).", "pydefect, finite-size charge corrections, 17 runs: 2 to 3 s each on 4 vCPUs, summing to 39 s.", "Its runs, timed or not, include those on the perfect crystal, and the semilocal search for the defect's structures."]}}